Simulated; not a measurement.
{"formula": "NiAlON", "space_group": "P4/nmm", "property": "band gap", "method": {"name": "HSE06, without phonons or spin–orbit coupling", "program": "dft", "known_error": "In our tests HSE06 closed several narrow gaps, of up to 0.3 eV, and an optical one of 0.75 eV. A zero can also be false where the real crystal has a lower symmetry."}, "notes": ["The calculation keeps the crystal's symmetry, so it could miss a gap that needs orbitals or charges to order, or atoms to pair."], "caution": "The crystal's structure or ground state is in some doubt; see the notes after the results.", "structure": {"origin_choice": 2, "cell": {"a": 3.656, "c": 6.091}, "sites": [["Ni", "2a", 0.75, 0.25, 0], ["Al", "2c", 0.25, 0.25, 0.3844], ["O", "2b", 0.75, 0.25, 0.5], ["N", "2c", 0.25, 0.25, 0.083]], "relaxed_in": "r²SCAN", "starting_structure": "a calculated one from the Open Quantum Materials Database"}, "values": {"band_gap_eV": 0.0}, "ground_state": {"method": "r²SCAN", "program": "dft", "energy_above_hull_meV_per_atom": 332, "band_gap_eV": 0.0, "magnetic_order": "none"}, "notes_on_the_results": {"notes": ["The bands touch, cross or nearly do, so any gap is under 0.05 eV.", "The band edges aren't followed once the gap has closed, so how far the bands overlap or have crossed is unknown.", "The remaining notes are on the crystal's structure and ground state.", "The ground state's bands, in r²SCAN, touch or overlap only slightly, and that functional can close a real gap."]}, "run_times": {"this_property": ["HSE06 single point with band energies (8 atoms, 216 k-points, bands at 6 k-points): 63 s on 16 vCPUs (AMD EPYC).", "HSE06 single point (8 atoms, 216 k-points): 21 s on 16 vCPUs (AMD EPYC).", "Together these used 22 vCPU-minutes."]}}